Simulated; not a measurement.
{"formula": "C12H13CuNO3", "space_group": "P-1", "property": "orbital make-up of the electronic states", "method": {"name": "r²SCAN+rVV10, with Löwdin's projections of the states", "program": "our DFT code", "known_error": "In our tests on 61 crystals, our DFT code and VASP agreed within 0.05 eV on a centre and 1 point on a share nine times in ten, but another choice of orbitals often changes a share by 10 to 60% of itself, and typically moves a centre by 0.1 eV, or by 0.3 for an early metal's d and 0.7 for a metal's p."}, "notes": ["Our DFT code projects the states on free atoms' orbitals, made orthogonal by Löwdin's method, and our own script averages over energy, so counts and shares are approximate.", "A shell's centre is the mean energy of the middle 80% of its filled states, over all its element's atoms, and its marks are the means around their 10% and 90% points. Its count includes its share of the bonds, so a formally empty shell has one too.", "Energies are from the valence-band top, and states are counted down to −12 eV. A shell may have gaps between its marks, so its centre is a mean and needn't be a level. Weight in a distant band can pull a mark far out, and the centre too.", "The shares of the highest filled and the lowest empty state are means over any states that are degenerate with them. Those within 0.3 eV can differ, since a flatter band nearby can outweigh that state.", "The rest of the states lies in shells that aren't named, such as most elements' outer s, or in no orbital, as between the atoms. Most metals' empty p shells aren't projected on, so their neighbours' counts and shares take in part of that weight.", "The remaining notes are on the crystal's structure and ground state.", "r²SCAN binds monovalent Cu in oxides too weakly against divalent Cu and the metal, by about 0.1 eV for each Cu atom in our test against measurement. So it makes Cu₂O unstable against CuO and Cu, though the real one is stable.", "Without a U, the gap in r²SCAN+rVV10 of a compound with moments on an open d shell can be several times too narrow.", "r²SCAN+rVV10 can choose the wrong magnetic order, or give one to a crystal that really has none."], "caution": "Some of these results are doubtful; see the notes after them.", "values": {"filled_shells": {"N 2p": {"electrons_per_atom": 3.6, "centre_eV": -4.96, "lower_mark_eV": -10.4, "upper_mark_eV": -1.6}, "H 1s": {"electrons_per_atom": 0.7, "centre_eV": -5.95, "lower_mark_eV": -9.8, "upper_mark_eV": -3.8}, "Cu 3d": {"electrons_per_atom": 9.2, "centre_eV": -2.17, "lower_mark_eV": -4.7, "upper_mark_eV": -0.6}, "C 2p": {"electrons_per_atom": 2.8, "centre_eV": -5.41, "lower_mark_eV": -9.5, "upper_mark_eV": -1.7}, "O 2p": {"electrons_per_atom": 4.7, "centre_eV": -4.59, "lower_mark_eV": -8.6, "upper_mark_eV": -0.9}}, "shares_within_0.3_eV_of_the_valence_band_top_percent": {"C 2p": 48, "O 2p": 23, "Cu 3d": 19, "N 2p": 5, "H 1s": 2, "the rest": 3}, "shares_within_0.3_eV_of_the_conduction_band_bottom_percent": {"Cu 3d": 58, "O 2p": 29, "C 2p": 7, "H 1s": 1, "the rest": 5}, "shares_of_the_highest_filled_state_percent": {"C 2p": 57, "O 2p": 23, "Cu 3d": 13, "N 2p": 3, "H 1s": 2, "the rest": 2}, "shares_of_the_lowest_empty_state_percent": {"Cu 3d": 58, "O 2p": 29, "C 2p": 7, "H 1s": 1, "the rest": 5}}, "structure": {"cell": {"a": 8.342, "b": 8.756, "c": 9.013, "alpha": 68.02, "beta": 84.15, "gamma": 67.17}, "sites": [["N", "2i", 0.1345, 0.2241, 0.2737], ["H", "2i", -0.0239, 0.4773, 0.1374], ["H", "2i", 0.0371, 0.3052, 0.7786], ["H", "2i", 0.1736, 0.4876, 0.4283], ["H", "2i", 0.213, 0.1335, 0.006], ["H", "2i", 0.2192, 0.9128, 0.1017], ["H", "2i", 0.2193, 0.5846, 0.0402], ["H", "2i", 0.3117, 0.9762, 0.405], ["H", "2i", 0.3856, 0.9509, 0.9748], ["H", "2i", 0.3882, 0.2814, 0.8035], ["H", "2i", 0.3855, 0.2628, 0.6133], ["H", "2i", 0.4298, 0.9383, 0.6722], ["H", "2i", 0.4746, 0.6308, 0.8578], ["H", "2i", 0.4697, 0.6532, 0.3417], ["Cu", "2i", 0.0945, 0.8576, 0.6562], ["C", "2i", 0.0436, 0.1937, 0.7501], ["C", "2i", 0.0558, 0.7646, 0.3876], ["C", "2i", 0.1107, 0.3897, 0.1748], ["C", "2i", 0.1468, 0.0244, 0.8524], ["C", "2i", 0.1648, 0.587, 0.4758], ["C", "2i", 0.246, 1.0067, 0.992], ["C", "2i", 0.2461, 0.4487, 0.1217], ["C", "2i", 0.2678, 0.5307, 0.6128], ["C", "2i", 0.2974, 0.1103, 0.3262], ["C", "2i", 0.3997, 0.343, 0.675], ["C", "2i", 0.4149, 0.3301, 0.1772], ["C", "2i", 0.4405, 0.158, 0.2821], ["O", "2i", 0.0518, 0.8924, 0.432], ["O", "2i", 0.1698, 0.8755, 0.8404], ["O", "2i", 0.2653, 0.624, 0.6951]], "relaxed_in": "r²SCAN+rVV10", "starting_structure": "a measured one from the Crystallography Open Database"}, "ground_state": {"method": "r²SCAN+rVV10", "program": "our DFT code", "energy_above_hull_meV_per_atom": 204, "magnetic_order": "antiferromagnetic"}, "notes_on_the_results": {"notes": ["What a shell has below the lowest energy that is counted, as in the 2s bands of N, O and F, is left out, so its count can be short. That limit may run through a band here, so the marks and centres of N 2p may depend on it.", "The remaining notes are on the crystal's structure and ground state.", "Its volume ends 5% smaller than in the measured structure from which it began. The calculation leaves out thermal and zero-point expansion."]}, "run_times": {"this_property": ["Our DFT code, r²SCAN+rVV10 single point with density of states (60 atoms, 48 k-points, 448-point k-mesh for the density of states, spin-polarised): 8.2 min on 16 vCPUs (AMD EPYC)."]}}